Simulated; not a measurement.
{"subject": "a clean grain boundary", "material": "Sn (β-tin)", "boundary": "(501)[010] symmetric tilt boundary", "method": "Plane-wave PAW DFT in our DFT code, at 0 K, without vibrations or spin–orbit coupling. The cell is a periodic bicrystal of 56 atoms, with two equivalent boundaries about 16 Å apart. r²SCAN relaxed its atoms (to 0.01 eV/Å, from a shaken start in place of the program's test for saddles) and its third vector, with the other two held at r²SCAN's bulk lattice. The boundary's energy is the bicrystal's excess over the perfect crystal, on the same k-points in the plane. The work of separation is the energy to part one boundary into two faces in the same repeat, so it has no plastic work and no larger reconstruction. The faces are as the cut leaves them, and may keep part of the boundary. r²SCAN relaxed the faces on a coarser mesh, and their energy is on the bicrystal's. The values in PBEsol and RPBE are single points on r²SCAN's structures, scaled evenly to each method's own bulk volume. The bicrystal's mesh has 78 k-points, a Gaussian smearing of 0.15 eV is extrapolated to none, and the smooth cutoff's middle is 450 eV in r²SCAN, 450 eV in PBEsol and 450 eV in RPBE. The search for lower electronic states was on for these energies.", "search": "Potentials only proposed the structures. 14,287 trials, many with annealing, varied the grains' slide and the boundary's number of atoms, in repeats of up to 2 coincidence cells. Most ran on the learned potential NEP89, and the learned potential PET-MAD ranked the best. The first two searches, which were independent, did not end on the same energy. r²SCAN relaxed 4 candidates, and this is the lowest that ended soundly, or the simplest within 0.003 J/m² plus 0.7% of it. The cut is the weakest that the potential found among 25 flat and wavy ones, with the two weakest compared in r²SCAN.", "lab_check": "This sort missed its lab check, of clean boundaries in metals. The median of three of our higher-energy boundaries stood for a polycrystal. The energies were measured hot, and ours are at 0 K. Works of separation are unchecked.", "our_tests": "These are of samples from all our crystals. Of 62 boundaries searched again, about three times as long and from other seeds, 4 fell by 3 to 5% in energy and no other by over 1%. In 30, grains 1.7 times as thick changed the energy by 1.3% on average (at most 6.5%), and the excess volume by 0.03 Å (10% of its mean). Relaxing 13 again, with no symmetry and the program's own tolerances and test for saddles, left 12 within 0.5%, while one grain of the other transformed. On six, VASP's r²SCAN was within 3% of our DFT code's in the work of separation, and in the energy within 4%, or 0.003 J/m² for a twin of 0.02.", "doubts": ["In our r²SCAN single points α-tin lies about 0.12 eV an atom below β-tin, and the simple hexagonal form only 0.006 above, so open or wide cores may be favoured.", "Some of these results are doubtful; see the notes after them."], "geometry": {"relation": "The upper grain is the lower one turned by 180° about the boundary's normal.", "disorientation_deg": 40, "lower_grain's_directions": {"x": "[010]", "y": "[-105]"}, "r²SCAN_lattice_constants_A": [5.883, 5.883, 3.189], "in_series": ["symmetric tilt about [010], at 140° (the tilt angle, which is 0° on (001))"]}, "boundary_energy_J_m2": {"r²SCAN": 0.186, "PBEsol": 0.21, "RPBE": 0.143}, "work_of_separation_J_m2": {"r²SCAN": 0.78, "PBEsol": 0.94, "RPBE": 0.46}, "agreement": "The methods agree on the sign of the boundary's energy, and span 36% of r²SCAN's value. The methods agree on the sign of the work of separation, and span 62% of r²SCAN's value.", "r²SCAN_plain_faces": {"about": "r²SCAN relaxed the perfect crystal's slab, 14 Å thick or more and in its smallest repeat, at the flat cut on this plane that the potential found weakest. Where the grains' planes differ, it's the mean of their two slabs. The work to those faces is the work of that cleaving less the boundary's energy. ", "work_of_cleaving_the_perfect_crystal_J_m2": 0.93, "work_of_separation_to_those_faces_J_m2": 0.75}, "r²SCAN_form": {"about": "A bond joins atoms within 4.12 Å. An atom is disturbed if its nearest shells, of twelve or more atoms, lie, as a root mean square, over a tenth of the shortest bond from their places in either grain. A hole's radius is the distance from its middle to the nearest nucleus. Counts are for one boundary.", "excess_volume_A3_per_A2": 0.05, "repeat_in_coincidence_cells": 1, "repeat's_area_A2": 50.0, "the_boundary's_plane_is": "a glide plane", "disturbed_atoms_per_nm2": 28.0, "net_bonds_missing_per_nm2": 4.0, "bonds_cut_in_separation_per_nm2": 52.0, "shortest_distances_A": {"bicrystal": {"Sn–Sn": 2.95}, "bulk": {"Sn–Sn": 3.05}}, "roomiest_hole's_radius_A": {"bicrystal": 2.5, "bulk": 2.27}}, "r²SCAN_sites": {"about": "The 12 most disturbed of the boundary's unlike sites, and then the bulk's.", "columns": ["element", "height_over_the_boundary_A", "in_each_repeat", "bonds", "shortest_bond_A", "mean_bond_A", "voronoi_volume_A3", "bader_charge_e"], "rows": [["Sn", 0.11, 2, 9, 2.95, 3.32, 26.5, 0.0], ["Sn", 2.96, 2, 12, 2.99, 3.52, 27.2, 0.0], ["Sn", 0.46, 2, 9, 3.07, 3.39, 29.6, -0.02], ["Sn", 1.58, 2, 10, 2.99, 3.39, 27.9, 0.04], ["Sn", 3.08, 2, 9, 3.01, 3.3, 28.2, 0.0], ["Sn", 1.72, 2, 10, 3.0, 3.36, 27.1, -0.01], ["Sn", 3.56, 2, 10, 3.03, 3.37, 28.0, 0.02], ["Sn", 3.91, 2, 9, 2.99, 3.33, 27.9, -0.04], ["Sn", 4.8, 2, 10, 3.04, 3.39, 27.7, 0.01], ["Sn", 5.26, 2, 10, 2.99, 3.36, 27.1, 0.01], ["Sn", 6.09, 2, 10, 3.03, 3.37, 27.3, -0.01], ["Sn", 6.22, 2, 10, 3.05, 3.37, 27.9, -0.02], ["Sn", "bulk", null, 10, 3.05, 3.37, 27.6, 0.0]]}, "r²SCAN_other_forms": [{"repeat_in_coincidence_cells": 1, "boundary_energy_J_m2": 0.19, "excess_volume_A3_per_A2": 0.12}], "r²SCAN_structure": {"about": "The relaxed bicrystal, in Cartesian Å. One boundary lies at z = 15.51, and the other at about 0.", "cell": [[5.883, 0.0, 0.0], [-2.942, 8.497, 0.0], [0.0, 0.0, 31.01]], "atoms": ["Sn 2.94 3.48 0.11", "Sn 0.00 6.51 0.46", "Sn 0.00 0.31 1.58", "Sn 2.94 0.90 1.72", "Sn 0.00 3.24 2.96", "Sn 2.94 4.00 3.08", "Sn 0.00 6.28 3.56", "Sn 2.94 6.93 3.91", "Sn 2.94 0.75 4.80", "Sn 0.00 1.34 5.26", "Sn 2.94 3.63 6.09", "Sn 0.00 4.42 6.22", "Sn 2.94 6.69 6.95", "Sn 0.00 7.38 7.22", "Sn 0.00 1.11 8.28", "Sn 2.94 1.81 8.56", "Sn 0.00 4.07 9.29", "Sn 2.94 4.87 9.42", "Sn 0.00 7.16 10.24", "Sn 2.94 7.75 10.70", "Sn 2.94 1.57 11.59", "Sn 0.00 2.22 11.95", "Sn 2.94 4.50 12.43", "Sn 0.00 5.25 12.55", "Sn 2.94 7.60 13.78", "Sn 0.00 8.19 13.92", "Sn 0.00 1.98 15.05", "Sn 2.94 5.02 15.40", "Sn 0.00 5.02 15.61", "Sn 2.94 1.98 15.96", "Sn 2.94 8.19 17.09", "Sn 0.00 7.60 17.23", "Sn 2.94 5.25 18.46", "Sn 0.00 4.50 18.58", "Sn 2.94 2.22 19.07", "Sn 0.00 1.57 19.42", "Sn 0.00 7.75 20.31", "Sn 2.94 7.16 20.77", "Sn 0.00 4.87 21.59", "Sn 2.94 4.07 21.72", "Sn 0.00 1.81 22.46", "Sn 2.94 1.11 22.73", "Sn 2.94 7.38 23.79", "Sn 0.00 6.69 24.06", "Sn 2.94 4.42 24.79", "Sn 0.00 3.63 24.93", "Sn 2.94 1.34 25.75", "Sn 0.00 0.75 26.21", "Sn 0.00 6.93 27.10", "Sn 2.94 6.28 27.45", "Sn 0.00 4.00 27.93", "Sn 2.94 3.24 28.05", "Sn 0.00 0.90 29.29", "Sn 2.94 0.31 29.43", "Sn 2.94 6.51 30.55", "Sn 0.00 3.48 30.90"]}, "notes_on_the_results": {"doubts": ["Few or none of the search's random starts led straight to this form, so a lower one may well exist.", "The grains are distorted even in their middles (an atom's neighbours lie up to 0.16 Å from their places), so the two boundaries interact. ", "Its other forms may differ from it only in their grains' thickness.", "So small an energy is sensitive to the k-points. "]}, "run_times": ["search for the boundary's low forms, on the learned potential NEP89 (in LAMMPS) and the learned potential PET-MAD, 4 runs: 708 to 995 s each on 16 vCPUs (AMD EPYC).", "r²SCAN relaxation of the bulk, in our DFT code (2 atoms): 117 s on 16 vCPUs (AMD EPYC).", "r²SCAN relaxation of one form of the boundary, with single points of it and of the perfect crystal, in our DFT code, 4 runs (52 to 56 atoms): 186 to 463 s each on 16 vCPUs (AMD EPYC, Intel Xeon).", "r²SCAN single points of the bicrystal and the perfect crystal, in our DFT code, 2 runs (52 to 56 atoms): 228 to 489 s each on 16 vCPUs (AMD EPYC, Intel Xeon).", "search for the weakest cut, on the learned potential PET-MAD (56 atoms): 53 s on 16 vCPUs (AMD EPYC).", "r²SCAN relaxation and single point of the cleaved cell, in our DFT code, 3 runs (26 to 56 atoms): 291 to 796 s each on 16 vCPUs (AMD EPYC, Intel Xeon).", "PBEsol relaxation of the bulk, in our DFT code (2 atoms): 77 s on 16 vCPUs (AMD EPYC).", "PBEsol single points of the bicrystal and the perfect crystal, in our DFT code (56 atoms): 187 s on 16 vCPUs (AMD EPYC).", "PBEsol single point of the cleaved cell, in our DFT code (56 atoms): 278 s on 16 vCPUs (Intel Xeon).", "RPBE relaxation of the bulk, in our DFT code (2 atoms): 103 s on 16 vCPUs (AMD EPYC).", "RPBE single points of the bicrystal and the perfect crystal, in our DFT code (56 atoms): 349 s on 16 vCPUs (Intel Xeon).", "RPBE single point of the cleaved cell, in our DFT code (56 atoms): 588 s on 16 vCPUs (Intel Xeon).", "search for the perfect crystal's weakest flat cut, on the learned potential PET-MAD (26 atoms): 34 s on 8 vCPUs (AMD EPYC)."]}